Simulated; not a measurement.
{"formula": "GeO2", "space_group": "P3_121", "property": "a dopant's or impurity's charge states, levels and formation energy", "of": {"defect": "Bi on Ge's site"}, "series": ["Guests on Ge's site in GeO2 (P3_121)", "Bi on Ge's site in different crystals"], "results": {"r²SCAN": {"method": {"name": "r²SCAN supercell at one k-point, searched from several starting structures in PBEsol, with more supplied afterwards, corrected for its size, and set against HSE06's band edges, with the energies of the states that are stable or nearly so from a larger supercell of 162 atoms", "program": "VASP 6.6.1 for the supercells and the alignment of the band edges, and our DFT code for the host's permittivities, gap in HSE06 and competing phases, with our own scripts for the search, the relaxations and the size correction", "known_error": "As it's run here, 16 levels of single donors were 0.12 eV from measured ones on average, or 39% of their mean depth. It gave no value for 4 more, which may be the harder ones. The tests of the method as it's run here weren't blind: the calculation, and our rules for which values count, were refined after results on those cases had been seen, though nothing was fitted to them. With earlier builds and no larger supercell, a blind test missed our pass mark on 20 donors, whose depths were 0.15 eV from measured ones on average (75% of the mean depth). Formation energies were checked only for 8 interstitial 3d metals in Si, and were 0.43 eV (16%) from measured ones on average, and mostly too low.", "formation_energies": "They are VASP's, all raised by 0.07 eV, which is our DFT code's difference from it on single points at a charge of 0, each with its own elements. That is because VASP's PAW files here are lighter. At a charge of −1 the shifted energy still lies about 0.18 eV below our DFT code's."}, "values": {"host_band_gap_in_HSE06_eV": 5.49, "stable_charges": [1, 0, -1], "transition_levels": [{"charges": "+1/0", "above_valence_band_eV": 2.32, "below_conduction_band_eV": 3.16}, {"charges": "0/-1", "above_valence_band_eV": 3.05, "below_conduction_band_eV": 2.43}], "formation_energy_with_fermi_level_at_valence_band_top_eV": {"+1": 0.33, "0": 2.65, "-1": 5.71}, "formation_energy_with_fermi_level_in_mid_gap_eV": 2.65, "growth_for_these_energies": {"favours_the_defect": "most", "chemical_potentials_from_elements_at_0_K_eV": {"Bi": -2.0, "Ge": -3.08}, "in_equilibrium_with": ["O₂ gas at 1000 K and 1 bar", "solid Bi₄Ge₃O₁₂ from the Materials Project"]}, "unpaired_electrons": {"+1": 0, "0": 1, "-1": 0}, "capture_of_a_carrier": {"charge_before": -1, "captures": "hole", "zero_phonon_line_eV": 3.05, "relaxation_energy_eV": null, "mean_phonon_energy_meV": null, "huang_rhys_factor": null, "classical_barrier_to_nonradiative_capture_eV": null, "emission_peak_if_radiative_eV": null, "emission_width_at_300_K_eV": null}}, "bader_charges": {"method": "Bader's partition of r²SCAN's density in our DFT code, on VASP's structures and spins, in units of e. They are usually much smaller than formal charges.", "by_the_cell's_charge": {"+1": {"guest": 2.53, "atom_that_it_replaces": 2.53, "nearest_neighbours": [{"element": "O", "count": 4, "mean_charge": -1.1, "in_the_perfect_crystal": -1.27}]}, "0": {"guest": 2.21, "atom_that_it_replaces": 2.53, "nearest_neighbours": [{"element": "O", "count": 4, "mean_charge": -1.16, "in_the_perfect_crystal": -1.27}]}, "−1": {"guest": 2.01, "atom_that_it_replaces": 2.53, "nearest_neighbours": [{"element": "O", "count": 3, "mean_charge": -1.24, "in_the_perfect_crystal": -1.27}]}}}, "second_code": {"method": "Our DFT code repeated the stable states in r²SCAN as single points on VASP's structures and spins, with its own PAW files and its own energies of the elements. It then searched each for a lower electronic state, with the spin free and the atoms held. The structures, the band edges, any change in a larger supercell and any hydrogen-like estimate are taken from the first calculation, so those aren't checked.", "levels_above_valence_band": {"(+1/0)": {"VASP_eV": 2.32, "dft_eV": 2.39, "difference_as_percent_of_the_gap": 1.3}, "(0/−1)": {"VASP_eV": 3.05, "dft_eV": 3.23, "difference_as_percent_of_the_gap": 3.3}}, "formation_energy_from_the_elements_in_mid_gap": {"VASP_eV": 3.67, "dft_eV": 3.74, "difference_as_percent": 2.0}, "search_by_charge": {"+1": "It found no state more than 0.05 eV lower.", "0": "It found no state more than 0.05 eV lower.", "−1": "It found no state more than 0.05 eV lower."}}, "g0w0": {"method": "Our DFT code ran G₀W₀ from r²SCAN, without spin–orbit coupling, on the host's own cell, with a k-mesh of 3×3×3, and on the defect's closed shells, with the supercell's 72 sites and one k-point. A closed shell's quasiparticle gives the level with the atoms held, and our own code corrects that for the cell's size, taking its charge as a point. VASP's energy of the relaxation that follows is added where an electron leaves, and subtracted where one arrives. A level that takes several electrons at once is the mean of its steps. These levels weren't converged in the cell's size or checked against measurements, and a d or f level can depend strongly on the functional from which G₀W₀ starts.", "host's_gap_eV": 6.73, "levels": {"(+1/0)": {"r²SCAN's_level_as_percent_of_HSE06's_gap": 42, "G₀W₀'s_level_above_its_valence_band_eV": 2.83, "as_percent_of_its_gap": 42, "steps": [{"from_charge": 1, "to_charge": 0, "G₀W₀'s_level_with_the_atoms_held_eV": 3.75, "r²SCAN's_relaxation_energy_eV": 0.91}]}, "(0/−1)": {"r²SCAN's_level_as_percent_of_HSE06's_gap": 56, "G₀W₀'s_level_above_its_valence_band_eV": 3.36, "as_percent_of_its_gap": 50, "steps": [{"from_charge": -1, "to_charge": 0, "G₀W₀'s_level_with_the_atoms_held_eV": 1.74, "r²SCAN's_relaxation_energy_eV": 1.61, "doubt": "With the atoms held in the first supercell, the carrier may be mixed with its band, so this relaxation energy isn't settled, and the level is less sure."}]}}}}, "HSE06": {"method": {"name": "HSE06 supercell at one k-point, with the atoms relaxed from where r²SCAN left them after a search in PBEsol, and also from where the other hybrid did, and from the structures that were supplied afterwards, and corrected for its size, with r²SCAN's changes of energy in a larger supercell of 162 atoms", "program": "Our DFT code, after the semilocal runs in VASP 6.6.1, with our own scripts for the search, the relaxations and the size correction", "known_error": "As it's run here, 19 levels of single donors were 0.10 eV from measured ones on average, or 32% of their mean depth. It gave no value for 1 more, which may be the harder ones. The tests of the method as it's run here weren't blind: the calculation, and our rules for which values count, were refined after results on those cases had been seen, though nothing was fitted to them. With an earlier build of VASP, no larger supercell and the atoms held, a blind test missed our pass mark on 20 donors, whose depths were 0.13 eV from measured ones on average (59% of the mean depth)."}, "values": {"host_band_gap_eV": 5.59, "stable_charges": [1, 0, -1], "transition_levels": [{"charges": "+1/0", "above_valence_band_eV": 2.51, "below_conduction_band_eV": 3.08}, {"charges": "0/-1", "above_valence_band_eV": 2.98, "below_conduction_band_eV": 2.61}], "capture_of_a_carrier": {"charge_before": -1, "captures": "hole", "zero_phonon_line_eV": 2.98, "relaxation_energy_eV": 2.07, "mean_phonon_energy_meV": null, "huang_rhys_factor": null, "classical_barrier_to_nonradiative_capture_eV": null, "emission_peak_if_radiative_eV": 0.91, "emission_width_at_300_K_eV": null}}}, "DD-RSH-CAM": {"method": {"name": "DD-RSH-CAM supercell at one k-point, with the atoms relaxed from where r²SCAN left them after a search in PBEsol, and also from where the other hybrid did, and from the structures that were supplied afterwards, and corrected for its size, with r²SCAN's changes of energy in a larger supercell of 162 atoms", "program": "Our DFT code, after the semilocal runs in VASP 6.6.1, with our own scripts for the search, the relaxations and the size correction", "known_error": "As it's run here, 20 levels of single donors were 0.15 eV from measured ones on average, or 50% of their mean depth, and mostly too deep. The tests of the method as it's run here weren't blind: the calculation, and our rules for which values count, were refined after results on those cases had been seen, though nothing was fitted to them. With an earlier build of VASP, no larger supercell and the atoms held, a blind test missed our pass mark on 17 donors, whose depths were 0.19 eV from measured ones on average (79% of the mean depth)."}, "values": {"host_band_gap_eV": 8.38, "stable_charges": [1, 0, -1], "transition_levels": [{"charges": "+1/0", "above_valence_band_eV": 4.31, "below_conduction_band_eV": 4.07}, {"charges": "0/-1", "above_valence_band_eV": 4.53, "below_conduction_band_eV": 3.85}], "capture_of_a_carrier": {"charge_before": 0, "captures": "hole", "zero_phonon_line_eV": 4.31, "relaxation_energy_eV": 1.22, "mean_phonon_energy_meV": 85, "huang_rhys_factor": 14.4, "classical_barrier_to_nonradiative_capture_eV": 1.95, "emission_peak_if_radiative_eV": 3.09, "emission_width_at_300_K_eV": 0.79}}}}, "agreement": "The functionals r²SCAN, HSE06 and DD-RSH-CAM agree that this defect can turn positive (a donor level) or negative (an acceptor level), and that it is stable at a charge of +1, 0 and −1. A level counts here however deep it is, and needn't dope the crystal. Of the levels that can be compared, (+1/0) differs most: r²SCAN, HSE06 and DD-RSH-CAM put it 42%, 45% and 51% of the way up their gaps, and differ by 9% of the gap. These results aren't independent: they share the structures that were supplied, the hybrids otherwise start from r²SCAN's structures and spins, or from each other's, and try no other charge, and r²SCAN takes HSE06's band edges.", "formation_energy_from_the_elements_in_mid_gap": {"about": "The guest comes from its element at 0 K, and any atom that it replaces returns to its own, so no compound limits their chemical potentials. The Fermi level is in the middle of HSE06's gap, and each method has its own lowest charge there. The elements have r²SCAN's structures and magnetic orders in each method, but for weak moments and moves worth under 0.05 eV, and any change that r²SCAN found in a larger supercell is added in each, unless the notes on HSE06 say otherwise. Unless it's noted otherwise, the r²SCAN and rev-vdW-DF2 values are VASP's, shifted by our DFT code's difference from it on single points in r²SCAN. The HSE06 value comes from the same code and supercells as its levels, with no dispersion forces. The rev-vdW-DF2 value comes from single points in VASP on r²SCAN's structures and spins, at each charge within 0.5 eV of the lowest in r²SCAN. HSE06's and rev-vdW-DF2's formation energies haven't been checked against measurements.", "r²SCAN": {"program": "VASP, shifted towards our DFT code", "charge": 0, "energy_eV": 3.74}, "HSE06": {"program": "our DFT code", "charge": 0, "energy_eV": 4.23, "by_charge_with_fermi_level_at_valence_band_top_eV": {"+1": 1.73, "0": 4.23, "−1": 7.21}}, "rev-vdW-DF2": {"program": "VASP, shifted towards our DFT code", "charge": 0, "energy_eV": 3.2}, "agreement": {"on_the_sign": "they agree", "spread_eV": 1.03, "spread_as_percent_of_the_mean_size": 28}}, "explaining_quantities": {"about": "These are for the first supercell, and the charges that came out stable, except those whose energy is only an estimate. Each functional relaxes from the last one's structure, and stops once it's predicted to gain under 8 meV more (16 in r²SCAN, after its first step), so distances may be a few hundredths of an Å off its own minimum, or still the last one's. One k-point can split bonds that should be equal, by as much as 6% for a soft centre in a narrow gap, and so a splitting of that size doesn't show a real distortion. A guest's move off its site may be false too. Orbitals are Kohn–Sham ones at the supercell's one k-point, which misses the band edges, and count from that functional's own valence-band top with no correction for the cell's charge, so they aren't transition levels. The nearest atoms needn't all be bonded.", "host_band_edges_on_r²SCAN's_structure_with_the_mean_potentials_aligned": {"r²SCAN": {"valence_band_top_eV": 0.0, "conduction_band_bottom_eV": 4.24}, "HSE06": {"valence_band_top_eV": -0.88, "conduction_band_bottom_eV": 4.61}}, "host_static_permittivity_in_r²SCAN_principal_values": [5.9, 5.9, 6.0], "r²SCAN": {"moments_and_shares": "within VASP's atomic spheres", "nearest_atoms_of_the_replaced_atom_Å": {"O": [1.76, 1.76, 1.77, 1.77]}, "by_charge": {"+1": {"no_atom_moved_in_this_functional": true, "nearest_atoms_Å": {"O": [2.01, 2.01, 2.02, 2.02]}, "guest_off_its_site_Å": 0.06, "largest_move_of_a_host_atom_Å": 0.3, "the_cell's_moment_μB": 0, "highest_filled_orbital": {"eV": 0.02, "percent_on_the_guest": 0}, "lowest_empty_orbital": {"eV": 1.85, "percent_on_the_guest": 23}}, "0": {"nearest_atoms_Å": {"O": [2.11, 2.12, 2.12, 2.12]}, "guest_off_its_site_Å": 0.18, "largest_move_of_a_host_atom_Å": 0.49, "the_cell's_moment_μB": 1, "moment_on_the_guest_μB": 0.08, "highest_filled_orbital": {"eV": 1.56, "percent_on_the_guest": 21}, "lowest_empty_orbital": {"eV": 2.42, "percent_on_the_guest": 20}}, "-1": {"nearest_atoms_Å": {"O": [2.11, 2.11, 2.14, 2.71]}, "guest_off_its_site_Å": 0.69, "largest_move_of_a_host_atom_Å": 1.58, "the_cell's_moment_μB": 0, "highest_filled_orbital": {"eV": 0.83, "percent_on_the_guest": 16}, "lowest_empty_orbital": {"eV": 4.6, "percent_on_the_guest": 2}}}}, "HSE06": {"moments_and_shares": "Hirshfeld's and Voronoi's, in our DFT code", "nearest_atoms_of_the_replaced_atom_Å": {"O": [1.74, 1.74, 1.74, 1.74]}, "by_charge": {"+1": {"nearest_atoms_Å": {"O": [1.96, 1.96, 1.97, 1.97]}, "guest_off_its_site_Å": 0.05, "largest_move_of_a_host_atom_Å": 0.27, "the_cell's_moment_μB": 0, "highest_filled_orbital": {"eV": -0.04, "percent_on_the_guest": 0}, "lowest_empty_orbital": {"eV": 3.44, "percent_on_the_guest": 27}}, "0": {"nearest_atoms_Å": {"O": [2.07, 2.07, 2.07, 2.08]}, "guest_off_its_site_Å": 0.17, "largest_move_of_a_host_atom_Å": 0.47, "the_cell's_moment_μB": 1, "moment_on_the_guest_μB": 0.2, "highest_filled_orbital": {"eV": 2.19, "percent_on_the_guest": 24}, "lowest_empty_orbital": {"eV": 3.88, "percent_on_the_guest": 23}}, "-1": {"nearest_atoms_Å": {"O": [2.04, 2.06, 2.09, 2.87]}, "guest_off_its_site_Å": 0.55, "largest_move_of_a_host_atom_Å": 1.68, "the_cell's_moment_μB": 0, "highest_filled_orbital": {"eV": 0.82, "percent_on_the_guest": 18}, "lowest_empty_orbital": {"eV": 6.12, "percent_on_the_guest": 1}}}}, "DD-RSH-CAM": {"moments_and_shares": "Hirshfeld's and Voronoi's, in our DFT code", "nearest_atoms_of_the_replaced_atom_Å": {"O": [1.71, 1.71, 1.72, 1.72]}, "by_charge": {"+1": {"nearest_atoms_Å": {"O": [1.94, 1.94, 1.94, 1.94]}, "guest_off_its_site_Å": 0.04, "largest_move_of_a_host_atom_Å": 0.26, "the_cell's_moment_μB": 0, "highest_filled_orbital": {"eV": -0.07, "percent_on_the_guest": 0}, "lowest_empty_orbital": {"eV": 6.13, "percent_on_the_guest": 30}}, "0": {"nearest_atoms_Å": {"O": [2.04, 2.05, 2.05, 2.05]}, "guest_off_its_site_Å": 0.16, "largest_move_of_a_host_atom_Å": 0.46, "the_cell's_moment_μB": 1, "moment_on_the_guest_μB": 0.19, "highest_filled_orbital": {"eV": 2.93, "percent_on_the_guest": 30}, "lowest_empty_orbital": {"eV": 6.68, "percent_on_the_guest": 26}}, "-1": {"nearest_atoms_Å": {"O": [2.02, 2.02, 2.06, 2.93]}, "guest_off_its_site_Å": 0.55, "largest_move_of_a_host_atom_Å": 1.76, "the_cell's_moment_μB": 0, "highest_filled_orbital": {"eV": 1.27, "percent_on_the_guest": 29}, "lowest_empty_orbital": {"eV": 8.92, "percent_on_the_guest": 2}}}}}, "structure": {"host": {"relaxed_in": "r²SCAN", "relaxed_by": "our DFT code", "cell": {"a": 4.988, "c": 5.674}, "sites": [["Ge", "3a", 0.4511, 0, "1/3"], ["O", "6c", 0.093, 0.6968, 0.4232]], "starting_structure": "a measured one from the Crystallography Open Database"}, "defect_in_r²SCAN": {"supercell_vectors_Å": [[-4.988, -8.639, 0.0], [-9.975, 0.0, 0.0], [0.0, 0.0, -11.349]], "the_16_nearest_atoms_from_the_guest_by_charge_Å": {"+1": [["O", -1.18, -1.53, 0.56], ["O", -1.19, 1.52, -0.56], ["O", 1.2, 0.3, 1.59], ["O", 1.19, -0.33, -1.6], ["O", -1.55, 1.7, 2.31], ["O", 1.53, 2.84, 0.49], ["O", 1.51, -2.88, -0.49], ["O", -1.56, -1.74, -2.32], ["Ge", 1.81, 1.95, 1.99], ["Ge", 1.79, -1.97, -1.99], ["Ge", -0.87, 2.54, -2.02], ["Ge", -0.87, -2.56, 2.01], ["O", 0.85, 2.62, -2.37], ["O", 0.85, -2.65, 2.36], ["O", -3.85, 0.38, 1.38], ["O", -3.85, -0.41, -1.39]], "0": [["O", -1.19, -1.66, 0.54], ["O", 1.3, -0.26, -1.65], ["O", 1.32, 0.21, 1.64], ["O", -1.22, 1.64, -0.57], ["O", -1.44, 1.75, 2.28], ["O", 1.65, 2.75, 0.5], ["O", -1.45, -1.8, -2.31], ["O", 1.64, -2.8, -0.51], ["Ge", 1.91, 1.83, 2.0], ["Ge", 1.9, -1.87, -2.01], ["Ge", -0.81, 2.58, -2.01], ["Ge", -0.8, -2.61, 1.98], ["O", 0.92, 2.67, -2.38], ["O", 0.92, -2.72, 2.36], ["O", -3.69, 0.43, 1.35], ["O", -3.7, -0.47, -1.38]], "-1": [["O", 1.47, 0.59, 1.4], ["O", -0.53, 1.98, -0.51], ["O", 1.47, 0.04, -1.55], ["O", -1.15, -2.34, 0.73], ["O", -1.09, -1.46, -2.26], ["O", 2.07, -2.48, -0.55], ["O", -1.13, 2.07, 2.34], ["Ge", 2.26, -1.45, -1.99], ["Ge", -0.28, 2.88, -1.97], ["O", -3.25, -0.15, -1.33], ["Ge", 2.16, 2.13, 1.79], ["O", 1.23, -2.39, 2.42], ["O", -3.31, 0.76, 1.31], ["Ge", -0.49, -2.78, 2.34], ["Ge", -2.82, -1.76, -1.9], ["O", -1.2, -1.5, 3.38]]}}}, "notes": {"on all the methods": ["Charges from +1 to −1 were calculated, in a supercell of 72 atoms whose images lie 10.0 Å apart. There, at one mean-value k-point, away from Γ, VASP relaxed 35 defect structures with PBEsol, and then, with r²SCAN, the best at each charge that the defect held. A relaxation stops, often at its first step in the second functional, once it is predicted to gain under 4 meV more in the first or 8 meV in the second (16 after its first step), and that gain is counted. One that runs out of steps may have up to 50 meV left. The size correction (after Kumagai and Oba) uses a static permittivity of 5.9 to 6.0 by axis. Of the structures in PBEsol, 20 began from random distortions, at charges of +1, 0 and −1. Where PBEsol left other forms near the best there, the lowest few were relaxed in r²SCAN too. Last, three in PBEsol began from the best structure of a nearby charge. That stage found no clearly lower state that is counted. Since the first supercell's size can decide between close structures, three more of them, at charges of 0 and −1, were relaxed in r²SCAN in a larger one too. No clearly lower state came of that. After all that, one more structure was supplied, since other runs of ours suggested a lower state or a further stable charge. At −1 there was one from an earlier pass of this study, which only a hybrid had reached. That one was relaxed in r²SCAN in the first supercell and, if it was sound there, in the larger one, which decides. At −1 it gave no clearly lower state that is counted in r²SCAN.", "Spin–orbit coupling is left out, and could move a level in the 6p shell of Bi by half an eV or more, though hardly one in its 6s shell.", "Only the nearest neighbours are listed, so longer bonds may be left out.", "Every value leaves out spin–orbit coupling, which in r²SCAN hardly changes the host's gap.", "The host was relaxed with its symmetry kept. On a coarser k-mesh that both codes took, VASP's gap with the supercell's PAW files differs from our DFT code's in HSE06 by −0.032 eV (−0.6%), and in DD-RSH-CAM by −0.039 eV (−0.5%).", "DD-RSH-CAM's share of exact exchange comes from the electronic permittivity in r²SCAN, and wasn't made self-consistent. Fitted to the screening in the random-phase approximation on r²SCAN's bands, its inverse range is 1.37 Å⁻¹.", "The search can still miss a lower structure. In 91 settled defects of a random sample, twelve further random starting structures at each charge that they held lowered the least energy at some Fermi level by over 0.1 eV in 11, in r²SCAN's first supercell. The median of those falls was 0.4 eV (17% of the gap), and the largest 1.9 eV. Counting unstable charges too, 27 of 424 states fell by over 0.1 eV. This record's values include no such further random structures.", "To scale any error here, 0.1 eV is 1.8% of this crystal's gap in HSE06. The tests and other runs of ours that the methods' notes cite mostly used earlier builds of the programs."], "on r²SCAN": ["Aligned by the mean electrostatic potential, HSE06's valence-band top lies 0.88 eV below r²SCAN's, and its conduction-band bottom 0.37 eV above r²SCAN's, whose gap is 4.24 eV with the supercell's settings. Unless it is said below, a deep level stays put while those edges move, so its depth changes by that edge's shift.", "With r²SCAN, VASP also relaxed the states that are stable or nearly so in a larger supercell, of 162 atoms whose images lie 14.3 Å apart, and corrected them likewise. That changed their energies by +0.01 eV at +1, +0.01 eV at 0 and +0.01 eV at −1. The results include those changes, while the structures and the relaxation that follows a capture are the first cell's. Any other charge takes the change of the nearest one that was repeated. Counting from the valence-band top, the first cell alone gave (+1/0) at 2.33 eV; (0/−1) at 3.05 eV.", "At a charge of +1, it has 4 O at 2.01 Å, where Ge had 4 O at 1.75 Å. At a charge of 0, with one unpaired electron and 90% of the atoms' spin on four O and one Bi, it has 4 O at 2.12 Å, where Ge had 4 O at 1.75 Å. At a charge of −1, it has 3 O at 2.11 to 2.14 Å, where Ge had 4 O at 1.75 Å (of which 1 O is now 2.71 Å away), and lies 0.7 Å off the site, and one O atom has moved 1.6 Å away from the defect's site.", "At a charge of −1 the defect can capture a hole from the valence-band top, which frees 3.05 eV. The atoms then move, by 13.6 amu^½ Å in mass-weighted distance. Any error in HSE06's gap passes into these energies. With the atoms held, the captured hole's level lies near its band as the supercell's own run has that, which needn't be at the edge from which these energies count. So it may be mixed with that band's states, which would weaken the forces, and the relaxation energy, the phonons' energy, the Huang–Rhys factor, the barrier and any emission aren't settled. The hole is taken from its band's edge, though by this method it first traps itself in this crystal, by 0.81 eV, which would lower the zero-phonon line by as much. In our tests of an earlier version of this method in GaN, emission peaks were 0.15 to 0.9 eV too low, or 4 to 26% of its gap.", "O₂ is taken as no richer than at 1000 K and 1 bar, and all else is at 0 K.", "The supercell's shape and volume were held, and the strain around this Bi reaches its images, so the formation energies may be too high or too low.", "HSE06 often makes so wide a gap too narrow, by a few tenths of an eV or, in the widest, by over 2 eV, so levels may lie further from one edge or both than is given, and one just inside the true gap may be missed. The edges' error also passes into the formation energies of charged states, and of those with a shallow or localised carrier.", "The chemical potentials rest on energies at 0 K in r²SCAN, by our DFT code, of the elements, the host and any competing phases, each relaxed within its symmetry and searched for lower magnetic states in small cells. Those phases were picked from lists of known and predicted crystals by earlier calculations and learned potentials' estimates, so one may have been missed. Unmeasured cells that seem to be only the host with a little of the guest weren't counted."], "on HSE06": ["Our DFT code then relaxed the perfect cell and five of the defect's structures in HSE06, on the same lattice. The perfect cell's atoms moved by up to 0.06 Å, which gained 0.86 eV, and the defect's structures were given the same moves beforehand. The valence-band top and the gap of 5.58 eV are HSE06's by our DFT code for the crystal's own cell, whose atoms were relaxed likewise, but on a k-mesh and with its symmetry kept. That widened the gap by 0.10 eV.", "At each structure's end our DFT code searched for a lower electronic state, with the net spin free. The atoms were held in that search, so it can miss a state that is lower only once they have moved. For the states that count it found none more than 0.03 eV lower.", "At a charge of −1 the defect was also relaxed from the structure and spin that it has in DD-RSH-CAM, which gave no clearly lower state that it holds tightly. Last, this hybrid relaxed the defect straight from each supplied structure. At −1 that gave no clearly lower state that is counted.", "With r²SCAN, VASP also relaxed the states that are stable or nearly so in a larger supercell, of 162 atoms whose images lie 14.3 Å apart, and corrected them likewise. That changed their energies by +0.01 eV at +1, +0.01 eV at 0 and +0.01 eV at −1. HSE06 wasn't run in that cell, and its energies at those charges are given the same changes. Any other charge takes the change of the nearest one that was repeated. But the hybrid's state takes +0.08 eV at −1 instead, which is r²SCAN's change for another of its structures or spins.", "As the Fermi level rises through the gap, the defect's charge goes from +1 to 0, then −1. (+1/0) lies 2.51 eV above the valence-band top and 3.08 eV below the conduction-band bottom. (0/−1) lies 2.98 eV above the valence-band top and 2.61 eV below the conduction-band bottom.", "Counting from the valence-band top, the study from r²SCAN's energies, in HSE06's gap of 5.49 eV on r²SCAN's structure, has (+1/0) at 2.32 eV; (0/−1) at 3.05 eV.", "At a charge of +1, it has 4 O at 1.96 Å, where Ge had 4 O at 1.72 Å. At a charge of 0, with one unpaired electron and 89% of the atoms' spin on four O and one Bi, it has 4 O at 2.07 Å, where Ge had 4 O at 1.72 Å. At a charge of −1, it has 3 O at 2.04 to 2.09 Å, where Ge had 4 O at 1.72 Å (of which 1 O is now 2.87 Å away), and lies 0.6 Å off the site, and 2 O atoms have moved 1.4 to 1.7 Å away from the defect's site.", "The defect's own relaxation in HSE06 gained 0.03 eV at +1, 0.02 eV at 0 and 0.37 eV at −1.", "At a charge of −1 the defect can capture a hole from the valence-band top, which frees 2.98 eV. The atoms then move, by 12.8 amu^½ Å in mass-weighted distance, and give 2.07 eV to phonons, so the emission peaks at 0.91 eV. Of that relaxation, 0.24 eV is the correction for the cell's size, mostly for the ions' polarisation beyond it. The motion and its forces are only those within the cell. Any error in HSE06's gap passes into these energies. So this capture's relaxation may include a step from one well to another, which one pair of parabolas doesn't describe, and no phonon energy, Huang–Rhys factor, barrier or width is given. This hybrid's light, as it's calculated here, wasn't checked against measurement.", "HSE06 often makes so wide a gap too narrow, by a few tenths of an eV or, in the widest, by over 2 eV, so levels may lie further from one edge or both than is given, and one just inside the true gap may be missed."], "on DD-RSH-CAM": ["Our DFT code then relaxed the perfect cell and five of the defect's structures in DD-RSH-CAM, on the same lattice. The perfect cell's atoms moved by up to 0.12 Å, which gained 3.44 eV, and the defect's structures were given the same moves beforehand. The valence-band top and the gap of 8.38 eV are DD-RSH-CAM's by our DFT code for the crystal's own cell, whose atoms were relaxed likewise, but on a k-mesh and with its symmetry kept. That widened the gap by 0.43 eV. DD-RSH-CAM's share of exact exchange falls from 100% at short range to 34% at long range, which is the inverse of the crystal's electronic permittivity, and is half way between at 0.3 Å.", "At each structure's end our DFT code searched for a lower electronic state, with the net spin free. The atoms were held in that search, so it can miss a state that is lower only once they have moved. For the states that count it found none more than 0.03 eV lower.", "At a charge of −1 the defect was also relaxed from the structure and spin that it has in HSE06, which gave no clearly lower state that it holds tightly. Last, this hybrid relaxed the defect straight from each supplied structure. At −1 that gave no clearly lower state that is counted.", "With r²SCAN, VASP also relaxed the states that are stable or nearly so in a larger supercell, of 162 atoms whose images lie 14.3 Å apart, and corrected them likewise. That changed their energies by +0.01 eV at +1, +0.01 eV at 0 and +0.01 eV at −1. DD-RSH-CAM wasn't run in that cell, and its energies at those charges are given the same changes. Any other charge takes the change of the nearest one that was repeated. But the hybrid's state takes +0.08 eV at −1 instead, which is r²SCAN's change for another of its structures or spins.", "As the Fermi level rises through the gap, the defect's charge goes from +1 to 0, then −1. (+1/0) lies 4.31 eV above the valence-band top and 4.07 eV below the conduction-band bottom. (0/−1) lies 4.53 eV above the valence-band top and 3.85 eV below the conduction-band bottom.", "Counting from the valence-band top, the study from r²SCAN's energies, in HSE06's gap of 5.5 eV, has (+1/0) at 2.32 eV; (0/−1) at 3.05 eV. That puts (+1/0) 3.16 eV and (0/−1) 2.43 eV below HSE06's conduction-band bottom.", "At a charge of +1, it has 4 O at 1.94 Å, where Ge had 4 O at 1.70 Å. At a charge of 0, with one unpaired electron and 92% of the atoms' spin on four O and one Bi, it has 4 O at 2.05 Å, where Ge had 4 O at 1.70 Å. At a charge of −1, it has 3 O at 2.02 to 2.06 Å, where Ge had 4 O at 1.70 Å (of which 1 O is now 2.93 Å away), and lies 0.6 Å off the site, and 2 O atoms have moved 1.5 to 1.8 Å away from the defect's site.", "The defect's own relaxation in DD-RSH-CAM gained 0.08 eV at +1, 0.08 eV at 0 and 0.91 eV at −1.", "At a charge of 0 the defect can capture a hole from the valence-band top, which frees 4.31 eV. The atoms then move, by 3.3 amu^½ Å in mass-weighted distance, and give 1.22 eV to phonons, so the emission peaks at 3.09 eV. Of that relaxation, 0.35 eV is the correction for the cell's size, mostly for the ions' polarisation beyond it. The motion and its forces are only those within the cell. By the forces that set off that motion, the phonons' mean energy is 85 meV, and so the Huang–Rhys factor is 14. That makes the band 0.76 eV wide at half its height in the cold, and 0.79 eV at 300 K. The two states' parabolas cross 2.0 eV up, which is the classical barrier to capture without light. Any error in DD-RSH-CAM's gap passes into these energies. Stiff modes rule the phonons' mean energy, so the Huang–Rhys factor is a lower bound. This hybrid's light, as it's calculated here, wasn't checked against measurement.", "The charge 0 is stable by only 0.11 eV, which is within this method's error, so it may not be stable at all. In our tests on oxides of Zn, Cd or main-group metals, DD-RSH-CAM's gap was usually wider than the measured one, in nine of them by 0.7 eV on average. So this gap may be too wide, and levels may lie nearer one edge or both than is given."]}, "run_times": ["HSE06 single point, with a search for lower states, in our DFT code, 2 runs (72 atoms): 205 to 578 s each on 8 vCPUs (AMD EPYC).", "HSE06 relaxation, with a search for lower states, in our DFT code, 7 runs (72 atoms): 194 to 1,931 s each on 8 vCPUs (AMD EPYC, Intel Xeon).", "HSE06 band edges of the host in our DFT code (9 atoms): 13 s on 16 vCPUs (AMD EPYC).", "HSE06 relaxation of the host's own cell in our DFT code (9 atoms): 27 s on 8 vCPUs (AMD EPYC).", "HSE06 band edges of the host in our DFT code (9 atoms): 71 s on 8 vCPUs (Intel Xeon).", "DD-RSH-CAM single point, with a search for lower states, in our DFT code, 2 runs (72 atoms): 265 to 363 s each on 8 vCPUs (AMD EPYC, Intel Xeon).", "DD-RSH-CAM relaxation, with a search for lower states, in our DFT code, 7 runs (72 atoms): 320 to 4,236 s each on 8 vCPUs (AMD EPYC, Intel Xeon).", "DD-RSH-CAM band edges of the host in our DFT code (9 atoms): 24 s on 16 vCPUs (AMD EPYC).", "DD-RSH-CAM relaxation of the host's own cell in our DFT code (9 atoms): 123 s on 8 vCPUs (Intel Xeon).", "DD-RSH-CAM band edges of the host in our DFT code (9 atoms): 52 s on 8 vCPUs (Intel Xeon).", "HSE06 single point of a reference in our DFT code, 2 runs (2 atoms): 20 to 30 s each on 8 vCPUs (AMD EPYC).", "r²SCAN single point, with a search for lower states, in our DFT code, 4 runs (72 atoms): 39 to 290 s each on 8 vCPUs (AMD EPYC, Intel Xeon).", "r²SCAN single point of a reference in our DFT code, 2 runs (2 atoms): 4 to 5 s each on 8 vCPUs (AMD EPYC).", "G₀W₀ of the host in our DFT code (9 atoms): 6 s on 16 vCPUs (AMD EPYC).", "G₀W₀ of a doped supercell in our DFT code, 2 runs (72 atoms): 96 to 602 s each on 16 vCPUs (Intel Xeon)."]}